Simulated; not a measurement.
{"formula": "LaMn2Si2", "space_group": "Imma", "property": "magnetic ground state among collinear orders", "method": {"name": "r²SCAN", "program": "dft", "known_error": "On metals of V to Ni other than oxides and halides in our tests, it told rightly whether a magnet has a net moment or is an antiferromagnet in 82 of 96, made strong magnets' net moments 14% too large on average, and gave moments to 13 of 22 that have no magnetic order. Its competing phases and elements may have used any of our builds. Put on one zero, their energies agreed within 0.13 meV per atom in nine of ten, but about one magnetic run in fifty ended in another state."}, "notes": ["The moments are spins alone, and a site's is that within a sphere whose radius is about 0.4 of its atom's shortest bond.", "A label such as Mn1 counts that element's sites, in the structure's order.", "Plain r²SCAN's moments in the antiferromagnetic metals that we tested were about right where the measured ones are large, but 1 to 2 μB too high where those are about 2 μB or less. Plain r²SCAN also gives moments, small or large, to many metals that have no magnetic order.", "r²SCAN's large moments on Mn made several metals' volumes over 5% too large in our tests."], "caution": "Some of these results are doubtful; see the notes after them.", "structure": {"cell": {"a": 4.165, "b": 4.251, "c": 21.214}, "sites": [["La", "4e", 0, 0.25, 0.1675], ["Mn", "4e", 0, 0.25, 0.4622], ["Mn", "4e", 0, 0.25, 0.9609], ["Si", "4e", 0, 0.25, 0.6058], ["Si", "4e", 0, 0.25, 0.7214]], "relaxed_in": "r²SCAN", "starting_structure": "a guess, made by putting other elements into another crystal's structure, and relaxing or resizing it with learned potentials"}, "values": {"magnetic_order": "antiferromagnetic", "kind_of_order_is_decided_in_this_method": true, "net_moment_μB_per_formula_unit": 0.0, "site_moments_μB": {"Mn1": [3.62, -3.62], "Mn2": [3.69, -3.69], "Si1": [0.08, -0.08]}, "list_of_orders": [{"order": "spins opposed in all of the Mn1–Mn2 pairs at 2.69 Å, all of the Mn2–Mn2 pairs at 2.73 Å and all of the Mn1–Mn1 pairs at 9.16 Å", "energy_meV_per_magnetic_atom": -7.5}, {"order": "the ground state's order (spins opposed in all of the Mn1–Mn2 pairs at 2.69 Å, all of the Mn2–Mn2 pairs at 2.73 Å and none of the Mn1–Mn1 pairs at 9.16 Å)", "energy_meV_per_magnetic_atom": -7.4}, {"order": "spins opposed in all of the Mn1–Mn2 pairs at 2.69 Å, none of the Mn2–Mn2 pairs at 2.73 Å and none of the Mn1–Mn1 pairs at 9.16 Å", "energy_meV_per_magnetic_atom": 0}]}, "measured": ["Measured on LaMn2Si2 (I4/mmm): net moment 0.688 μB/atom (give or take 0.08, the ferromagnetic component of a canted order, at 3 K, by neutron diffraction, on a powder).", "Measured on LaMn2Si2 (ThCr2Si2 type, I4/mmm): saturation moment per atom 0.616 μB (powder, 4.2 K, at 20 kOe, Faraday method)."], "ground_state": {"method": "r²SCAN", "program": "dft", "energy_above_hull_meV_per_atom": 122}, "notes_on_the_results": {"notes": ["By their coarse meshes of k-points, the list's energies can be several meV off.", "The crystal lies 122 meV per atom above another structure of this formula, a measured one (COD 1539057) in space group I4/mmm.", "Spins are opposed in all of the Mn1–Mn2 pairs at 2.65 Å and in all of the Mn1–Mn1 pairs at 2.66 Å. The spins form (001) layers 1.6 to 9.0 Å apart, two up and two down.", "This is the lowest state found from 19 collinear starts. The list's distances and energies, per Mn, are from rougher runs with fewer k-points, on the structure relaxed from parallel spins. With the two compared states relaxed and with the full k-points, this state lies 27 meV per Mn below the state that parallel spins led to. The order that is lowest in the list has no final run to set against this one, so the pattern of the opposed spins is in doubt. Some spins of a parallel start turned over by themselves, so there is no relaxed parallel state to compare with. The list leaves out further states, from +4.0 up.", "This order ends lower than in the list, after a relaxation that strains the crystal by up to 1.7% and shifts atoms by up to 0.08 Å."]}}